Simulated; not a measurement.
{"formula": "YBiO4", "space_group": "C2/c", "property": "band gap", "method": {"name": "HSE06, without phonons or spin–orbit coupling, but for the values that name the coupling", "program": "dft", "known_error": "In our tests on 150 semiconductors to which it gave 1 to 4 eV, HSE06 missed the measured gap by 0.3 eV on average, and was up to about 1 eV too narrow in ionic ones."}, "notes": ["The change that spin–orbit coupling makes to the gap is from HSE06 made self-consistent with it.", "Coordinates of k are in the reciprocal axes of the conventional cell."], "structure": {"cell": {"a": 7.219, "b": 11.115, "c": 5.237, "beta": 131.11}, "sites": [["Y", "4e", 0, 0.1352, 0.25], ["Bi", "4e", 0, 0.6035, 0.25], ["O", "8f", 0.1757, 0.2823, 0.6693], ["O", "8f", 0.2467, 0.472, 0.2342]], "relaxed_in": "r²SCAN", "starting_structure": "a calculated one from the Open Quantum Materials Database"}, "values": {"band_gap_eV": 2.23, "gap_type": "indirect", "valence_top_at": "zone-boundary point k = (0, 1, 0)", "conduction_bottom_at": "Γ", "least_direct_gap_eV": 2.33, "least_direct_gap_at": "Γ", "band_gap_with_spin_orbit_eV": 2.28, "least_direct_gap_with_spin_orbit_eV": 2.37}, "ground_state": {"method": "r²SCAN", "program": "dft", "energy_above_hull_meV_per_atom": 0, "band_gap_eV": 1.23, "band_gap_with_spin_orbit_eV": 1.26, "magnetic_order": "none"}, "run_times": {"this_property": ["HSE06 single point (12 atoms, 112 k-points): 50 s on 16 vCPUs (AMD EPYC).", "HSE06 single point with band energies (12 atoms, 36 k-points, bands at 1 k-point): 20 s on 16 vCPUs (AMD EPYC).", "HSE06+SOC single point with band energies (12 atoms, 36 k-points, bands at 1 k-point): 1.9 min on 16 vCPUs (AMD EPYC).", "Together these used 48 vCPU-minutes."]}}